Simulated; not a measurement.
{"material": "amorphous Ge₄₄As₆Te₅₀", "nominal_atomic_percent": {"As": 6.0, "Ge": 44.0, "Te": 50.0}, "how_its_cells_were_made": "A learned potential (a NEP) cooled 6 melts of about 100 atoms (starting temperature 1200 K) at 0.7 K/ps, under 0.3 GPa, and another, PET-MAD, annealed them. VASP, in r²SCAN+rVV10 without spin, then relaxed each glass's atoms and volume at 0 K. The melts were cooled under a load, which was chosen to bring six trial glasses near their measured densities. So fast a quench leaves more disorder than a real glass has, and the composition may really crystallise or unmix.", "cell": "Number 1 of 6. One cell's values scatter about the glass's.", "atoms_in_the_cell": {"As": 6, "Ge": 44, "Te": 50}, "structure": {"method": "A learned potential's quench, last relaxed in r²SCAN+rVV10 by our DFT code.", "cubic_cell_side_angstrom": 14.616, "positions_angstrom": {"As": [[5.81, 10.31, 4.89], [7.69, 4.05, 13.86], [8.93, 2.56, 7.4], [1.17, 12.35, 5.74], [4.85, 2.91, 2.22], [9.06, 5.87, 0.43]], "Ge": [[5.58, 4.45, 0.44], [9.17, 4.92, 7.87], [5.75, 11.91, 3.03], [9.89, 5.29, 2.97], [3.35, 1.16, 6.66], [7.46, 12.04, 14.08], [8.39, 13.66, 10.48], [2.57, 2.56, 1.47], [5.18, 0.93, 13.12], [7.48, 7.74, 10.12], [13.42, 11.71, 0.28], [0.33, 9.02, 9.84], [11.61, 12.41, 3.24], [4.01, 2.35, 11.13], [12.54, 9.47, 1.42], [12.04, 4.85, 4.47], [13.13, 6.5, 13.47], [8.94, 11.52, 5.58], [5.38, 4.74, 5.7], [5.09, 11.96, 6.57], [13.29, 2.47, 7.22], [3.65, 12.0, 14.21], [9.72, 12.12, 1.39], [10.98, 8.0, 5.24], [1.28, 0.55, 9.79], [0.73, 11.84, 3.31], [14.07, 12.01, 12.21], [2.33, 3.37, 7.42], [14.38, 1.25, 14.19], [4.37, 5.04, 3.42], [9.32, 8.29, 14.05], [11.32, 8.18, 10.28], [7.41, 5.98, 6.49], [10.27, 1.71, 9.21], [1.65, 6.99, 1.16], [7.62, 9.76, 12.89], [2.12, 10.15, 6.29], [10.85, 0.3, 12.82], [13.0, 10.94, 7.08], [8.4, 2.3, 0.85], [14.51, 3.88, 3.78], [6.75, 1.71, 8.42], [3.37, 13.47, 5.55], [1.7, 4.56, 0.22]], "Te": [[12.31, 3.25, 9.56], [8.62, 10.06, 10.45], [8.53, 3.01, 3.35], [11.12, 4.76, 13.88], [7.36, 12.96, 7.32], [10.72, 13.84, 8.96], [3.63, 10.69, 8.32], [0.18, 4.5, 6.43], [13.53, 6.94, 1.66], [13.74, 13.76, 2.31], [9.8, 9.38, 1.9], [3.79, 5.51, 7.57], [3.92, 0.22, 9.07], [11.43, 5.9, 6.89], [1.57, 1.69, 3.73], [13.14, 10.29, 4.0], [10.6, 9.64, 7.32], [1.2, 10.52, 0.89], [13.41, 0.14, 11.84], [6.6, 0.39, 0.74], [14.6, 0.24, 7.43], [3.83, 13.73, 3.02], [13.65, 6.73, 10.2], [11.88, 2.23, 5.05], [14.57, 3.67, 13.07], [5.72, 2.09, 5.83], [3.27, 10.29, 12.09], [6.39, 8.0, 7.75], [10.77, 1.08, 0.73], [8.07, 13.14, 3.32], [12.84, 10.79, 10.0], [1.92, 5.97, 3.71], [0.09, 8.65, 6.98], [5.57, 6.71, 1.79], [5.61, 12.98, 12.23], [1.87, 12.77, 11.33], [5.96, 7.72, 12.24], [5.46, 10.4, 0.94], [0.94, 9.0, 12.89], [3.59, 9.01, 4.41], [9.3, 5.83, 10.38], [11.68, 8.81, 13.02], [9.91, 12.49, 12.48], [1.51, 3.29, 9.89], [3.79, 4.64, 13.16], [2.54, 0.56, 14.34], [10.93, 13.38, 5.56], [6.14, 3.64, 10.15], [8.45, 7.22, 4.45], [8.94, 1.75, 11.54]]}}, "density": {"method": "The volume that VASP's r²SCAN+rVV10 gave after the learned potential's quench.", "known_error": "It was about 4% under the measured density in 32 chalcogenide glasses and films.", "g_per_cm3": 5.33}, "thermal_conductivity": {"method": "Calculated by the harmonic theory of Allen and Feldman, in r²SCAN+rVV10 without spin, by our plane-wave PAW DFT code. That relaxed the cell's atoms again at its volume, to 0.003 eV/Å, and found its force constants by perturbation theory, at 300 eV and Γ. They were interpolated to 4×4×4 wavevectors. The long-ranged forces of the Born charges are left out in this cell, where the filled and empty levels at that k-point, which may be a defect's, lie within 0.5 eV, and the levels there are smeared by 0.05 eV. A mode's diffusivity sums its couplings to the others by the heat flux, and we gave that sum's delta function a Gaussian's standard deviation of 0.32 meV, which is four spacings of the lower half of the modes. The modes have Bose–Einstein statistics, and the structure is frozen at every temperature. Anharmonicity, the long free paths of sound waves, any electrons' heat and a film's interfaces are left out.", "known_error": "It usually reads low, and it failed its check on changes. For about 35 chalcogenide glasses and films at room temperature, it gave a median of about 0.75 of the measured value, and 0.6 to 1.15 for eight in ten. Most bulk selenides read about 0.7, as did Ge₂Sb₂Te₅, the best-measured film, while one laboratory's films and two Te-rich glasses mostly read high. It followed the changes among bulk Ge–Ga–Se glasses, but among like tellurides it did worse than assuming none. Other temperatures are unchecked, and many such glasses soften or crystallise below 600 K.", "cautions": ["Some of these results are doubtful; see the notes after them."], "at_300_k_w_per_m_k": 0.162, "along_x_y_and_z_at_300_k_w_per_m_k": [0.174, 0.132, 0.18], "by_temperature_w_per_m_k": {"100 K": 0.151, "150 K": 0.157, "200 K": 0.16, "250 K": 0.161, "300 K": 0.162, "400 K": 0.163, "500 K": 0.163, "600 K": 0.163}, "notes_on_the_results": {"cautions": ["In this cell, some interpolated modes away from Γ are imaginary, and are left out."]}}, "run_times": ["r²SCAN+rVV10 relaxation, perturbation theory and Allen–Feldman sums in our DFT code (100 atoms): 1,389 s on 16 vCPUs (AMD EPYC)."]}